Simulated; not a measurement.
{"formula": "KCuTeS3", "space_group": "Cmcm", "property": "band gap", "method": {"name": "HSE06, without phonons or spin–orbit coupling, but for the values that name the coupling", "program": "dft", "known_error": "In our tests on 80 compounds of Cu or Ag, HSE06 missed the measured gap by 0.35 eV on average, and was usually too narrow."}, "notes": ["HSE06's band edges were sought on its k-mesh, at points where the ground state's bands lie at or near their edges, and where its own levels pointed to a narrower gap. So a place that symmetry doesn't fix is usually taken from those bands, and is only rough.", "The change that spin–orbit coupling makes to the gap is from HSE06 made self-consistent with it.", "Coordinates of k are in the reciprocal axes of the conventional cell.", "The remaining notes are on the crystal's structure and ground state.", "The ground state's two gaps alone don't show whether spin–orbit coupling has inverted the bands."], "values": {"band_gap_eV": 0.39, "gap_type": "indirect", "valence_top_at": "near k = (0.23, 0, 0)", "conduction_bottom_at": "zone-boundary point k = (0.5, 0.5, 0)", "least_direct_gap_eV": 0.53, "least_direct_gap_at": "near k = (0.25, 0, 0)", "band_gap_with_spin_orbit_eV": 0.35, "least_direct_gap_with_spin_orbit_eV": 0.48}, "structure": {"cell": {"a": 3.874, "b": 13.873, "c": 10.263}, "sites": [["K", "4c", 0, 0.2613, 0.25], ["Cu", "4c", 0, 0.5431, 0.25], ["Te", "4a", 0, 0, 0], ["S", "4c", 0, 0.944, 0.25], ["S", "8f", 0, 0.3726, 0.5541]], "relaxed_in": "r²SCAN", "starting_structure": "a calculated one from the Alexandria database"}, "ground_state": {"method": "r²SCAN", "program": "dft", "energy_above_hull_meV_per_atom": 88, "band_gap_eV": 0.08, "band_gap_with_spin_orbit_eV": 0.06, "magnetic_order": "none"}, "run_times": {"this_property": ["HSE06 single point with band energies, 8 runs (12 atoms): from 15 s (20 k-points, bands at 14 k-points) to 95 s (81 k-points, bands at 13 k-points) on 16 vCPUs, summing to 5.3 min.", "HSE06 single point, 3 runs (12 atoms): from 20 s (20 k-points) to 44 s (48 k-points) on 16 vCPUs (Intel Xeon), summing to 97 s.", "HSE06+SOC single point with band energies, 3 runs (12 atoms, 48 k-points): from 3.8 min (bands at 2 k-points) to 5.2 min (bands at 10 k-points) on 32 vCPUs (Intel Xeon), summing to 14 min.", "Together these used 9.4 vCPU-hours."]}}